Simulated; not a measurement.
{"what": "The passage of one Ar atom from the gas through monolayer h-BN with a 13-atom hole (the three rings about one B) whose 9 rim atoms each carry one H.", "series": ["Gases through monolayer h-BN with a 13-atom hole (the three rings about one B) whose 9 rim atoms each carry one H (the gas changes)", "Ar through openings in monolayer h-BN (the opening changes)"], "method": "Plane-wave PAW DFT in VASP 6.6.1, with Gaussian smearing of 0.01 eV, and a correction of the energy for the cell's dipole. Structures, and every value that names no other method, are from r²SCAN+rVV10 on Γ alone, at its own lattice constant. Structures, paths and vibrations are on quicker settings (450 eV, coarser grids and softer datasets), and the values under energies are single points at 500 eV. At each minimum and top the next lower total moment was tried too. So was the next higher, if the free guest and the empty sheet have that much, if moments were opposed, or if the gap for turning a spin was under 1.2 eV. Where a low-lying state had two or more unpaired electrons on separate atoms, one start with those opposed was tried as well. The values of HSE06+D3(BJ), rev-vdW-DF2, RPBE+D3(0) are single points at those structures, from r²SCAN+rVV10's lowest spin state and any of another total within 0.4 eV, and not their own minima or saddles. D3 is added by the library dftd3, with no three-body term. The periodic cell is neutral, with one guest, and the sheet free-standing, with no substrate or field. Spin is collinear, with no spin–orbit coupling. Energies are static, with no zero-point or thermal terms, except where they say so.", "search": "The learned potential PET-MAD-S 1.6 proposed the structures. It relaxed the gas from 36 random places and turns within the sheet, each at a fixed height and within 4.0 Å of the defect's middle, and from ten above it. From 1 of the lowest of those in which the gas and the sheet stayed whole, it pulled the gas out to both sides, which gave 1 whole way through. r²SCAN+rVV10 followed the lowest from end to end, by our own optimiser: each image was relaxed across the path, with a spring to its proposed place, and the saddles of any highest humps were then converged with no spring. A saddle's order was tested only in the gas's own vibrations. Minima were relaxed in r²SCAN+rVV10 with every atom free and the cell fixed. No way was tried on which the gas comes out in pieces or changes atoms with the sheet, and reactions weren't searched for, so a lower route or minimum may exist.", "lab_check": "This kind missed four of its five marks against measurements, in r²SCAN+rVV10, one of them only for want of two rates. The barriers out of bilayer silica's cage for Ar, Kr and Xe are 1% under, 11% over and 22% over those that we infer from release temperatures on Ru (Zhong et al., Adv. Funct. Mater. 29, 1806583), so their rise from Ar to Xe is 57% too steep. Ten wells on graphene are 19% deeper in all than values scaled from graphite's, and neon's twice as deep. Three wells' heights are within 4%. Of twelve measured limits on rates through perfect sheets, ten are met, and for two we have no rate. We found no measured barrier for a known vacancy, boundary or hole, so those are unchecked.", "known_errors": "The search can miss a lower path or minimum. Eight random cases were searched again, harder and from another seed: seven gave the same within 2 meV, and one a top 16% higher. In cells 1.8 times as large, three cases on graphene and h-BN had tops and wells within 7%. The other functionals are at the main one's lattice constant, so part of their spread is strain. In graphene and h-BN, RPBE gains about 0.8 eV for each Å by which the sheet's bonds lengthen in all, which can be most of a low barrier, and rev-vdW-DF2 a third of that. On the chalcogenides that turns the relaxations' noise into up to 0.01 eV, or all of helium's well. ", "definitions": "Energies count from the free, relaxed gas and the empty sheet, unless they say otherwise. The path runs from above the sheet to below it. A height is that of the gas's centre of mass over the sheet's middle plane, as that lies about the opening. A well is a minimum in which the gas is whole, and none of its atoms lies within 1.2 times their covalent radii's sum of one of the sheet's. A minimum that fails that test counts as bonded, but for a noble gas's. The energy that is simply called the well's is that of the lowest before the path's first hump, or where the faces are alike, of any deeper one after its last, whose mirror image would come first. One within the opening is any between the first and last humps, and can lie outside the sheet. The contacts are the shortest, and the tightest for the atoms' covalent radii, and needn't be whole shells. An element's widening is the mean move, away from the gas and within the sheet's plane, of its atom that is nearest to the gas and any up to 0.3 Å further.", "empty_sheet": {"cell": "B41N42H9", "lattice_constant_A": 2.498, "faces_are_alike": true, "widest_straight_channel_radius_to_the_nuclei_A": 2.93, "buckling_A": 0.76, "cell_moment_muB": 0, "gap_between_the_cells_levels_at_Γ_eV": {"r²SCAN+rVV10": 5.05, "HSE06+D3(BJ)": 5.57}, "about": "This is the lowest form that was found from starts near the plain cut. One whose atoms have hopped to other sites could be lower.", "largest_move_as_the_opening_relaxed_A": 0.74}, "free_gas": {"moment_muB": 0}, "outcome": "In r²SCAN+rVV10 the path's images show no hump of over 0.02 eV, so no saddle was climbed.", "energies": {"well_over_the_free_gas_eV": {"r²SCAN+rVV10": -0.145, "HSE06+D3(BJ)": -0.132, "rev-vdW-DF2": -0.113, "RPBE+D3(0)": -0.135}}, "agreement": {"well_over_the_free_gas": "The 4 functionals span 0.032 eV (22% of r²SCAN+rVV10's value), and agree on the sign."}, "well": {"height_A": 0.75, "from_the_axis_A": 0.1, "closest_contacts_A": ["Ar to H 3.00", "Ar to H 3.03", "Ar to H 3.05", "Ar to H 3.06", "Ar to H 3.06", "Ar to H 3.08"], "bader_charge_e": 0.0, "largest_move_of_a_sheet_atom_A": 0.07, "cell_moment_muB": 0, "gap_between_the_cells_levels_at_Γ_eV": {"r²SCAN+rVV10": 5.05, "HSE06+D3(BJ)": 5.69}}, "path": {"about": "In r²SCAN+rVV10 on the quicker settings, with the smearing's entropy. Here energies count from the first image, in which the gas is already near the sheet, at about -0.04 eV from the free gas. The images include the saddles that were climbed. The others are only roughly relaxed, on springs, and can lie a few per cent over those. Of two humps that mirror each other only one was climbed.", "images_height_A": [3.44, 2.91, 2.38, 1.85, 1.33, 0.8, 0.27, -0.26, -0.79, -1.32, -1.85, -2.38, -2.91, -3.44], "images_eV": [0.0, -0.02, -0.04, -0.07, -0.1, -0.1, -0.1, -0.1, -0.1, -0.09, -0.07, -0.04, -0.02, 0.0]}, "structures": {"about": "Cartesian positions in Å, from r²SCAN+rVV10, of the guest and then of 30 of the sheet's atoms about its way.", "cell": [[14.99, 8.654, 0.0], [-14.99, 8.654, 0.0], [0.0, 0.0, 14.0]], "empty": ["B 3.76 -2.17 0.02", "N 3.79 -0.75 -0.03", "B 5.00 0.00 -0.08", "B -3.77 2.18 -0.01", "N -3.75 3.60 -0.10", "B -2.50 4.33 -0.18", "N -1.25 3.66 -0.31", "B 0.00 4.35 -0.30", "N 1.25 3.67 -0.37", "B 3.78 2.18 -0.23", "N 5.00 1.45 -0.14", "B 2.50 4.34 -0.27", "N 3.76 3.61 -0.23", "B -2.51 -4.33 0.29", "B 0.00 -4.37 0.26", "B 2.50 -4.33 0.11", "N 2.54 -2.91 0.09", "B -3.77 -2.17 0.31", "N -2.55 -2.91 0.39", "B -5.00 0.00 0.18", "N -3.80 -0.75 0.32", "H -1.68 -2.41 0.45", "H -2.93 -0.25 0.37", "H -2.74 1.58 -0.01", "H -1.25 2.66 -0.36", "H 1.25 2.66 -0.43", "H 2.75 1.58 -0.31", "H 2.92 -0.24 -0.04", "H 1.67 -2.40 0.10", "H 0.00 -3.17 0.36"], "well": ["Ar 0.06 0.08 0.75", "B 3.76 -2.17 -0.02", "N 3.79 -0.75 -0.08", "B 5.00 0.00 -0.10", "B -3.77 2.18 0.00", "N -3.75 3.60 -0.08", "B -2.50 4.33 -0.16", "N -1.25 3.66 -0.28", "B 0.00 4.35 -0.27", "N 1.25 3.67 -0.34", "B 3.78 2.18 -0.23", "N 5.00 1.45 -0.15", "B 2.50 4.33 -0.24", "N 3.76 3.61 -0.21", "B -2.50 -4.33 0.26", "B 0.00 -4.37 0.23", "B 2.50 -4.33 0.08", "N 2.54 -2.91 0.03", "B -3.77 -2.17 0.29", "N -2.55 -2.91 0.35", "B -5.00 0.00 0.17", "N -3.79 -0.75 0.30", "H -1.68 -2.41 0.41", "H -2.92 -0.25 0.34", "H -2.74 1.58 0.00", "H -1.25 2.66 -0.33", "H 1.25 2.66 -0.40", "H 2.75 1.58 -0.33", "H 2.92 -0.24 -0.10", "H 1.67 -2.40 0.03", "H 0.00 -3.17 0.31"]}, "run_times": ["r²SCAN+rVV10 relaxations of the perfect sheet's unit in VASP, at eight lattice constants (2 atoms): 412 s on 8 vCPUs (AMD EPYC).", "starting structures, relaxed by the learned potential PET-MAD-S 1.6, 2 runs (92 atoms): 110 to 411 s each on 4 vCPUs (AMD EPYC).", "r²SCAN+rVV10 relaxation in VASP, with any trials of other spin states, 6 runs (92 to 93 atoms): 802 to 10,265 s each on 16 vCPUs (AMD EPYC, Intel Xeon).", "a search for resting places and paths, by the learned potential PET-MAD-S 1.6 (93 atoms): 325 s on 8 vCPUs (AMD EPYC).", "r²SCAN+rVV10 relaxation of one image across its path, in VASP, 14 runs (93 atoms): 180 to 342 s each on 16 vCPUs (AMD EPYC).", "single points in VASP, with any trials of other spin states, by r²SCAN+rVV10, rev-vdW-DF2, RPBE+D3(0), 2 runs (92 to 93 atoms): 786 to 1,234 s each on 16 vCPUs (AMD EPYC, Intel Xeon).", "single points in VASP, with any trials of other spin states, by r²SCAN+rVV10, HSE06+D3(BJ), 2 runs (92 to 93 atoms): 539 to 594 s each on 32 vCPUs (AMD EPYC).", "single points in VASP, with any trials of other spin states, by r²SCAN+rVV10, rev-vdW-DF2, RPBE+D3(0) (1 atoms): 158 s on 8 vCPUs (AMD EPYC).", "single points in VASP, with any trials of other spin states, by r²SCAN+rVV10, HSE06+D3(BJ) (1 atoms): 152 s on 8 vCPUs (AMD EPYC).", "single points in VASP, with any trials of other spin states, by r²SCAN+rVV10 (1 atoms): 88 s on 8 vCPUs (AMD EPYC)."]}